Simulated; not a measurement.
{"formula": "Pb3Bi2S6", "space_group": "Cmcm", "property": "relaxed structure and ground state", "method": {"name": "rev-vdW-DF2", "program": "VASP 6.6.1", "in_general": "The crystal is relaxed with density functional theory in VASP, a plane-wave PAW code, using rev-vdW-DF2, a nonlocal van der Waals functional, with spin. DFT starts from a learned potential's guess (PET-MAD or PET-OMat) where that lies near the starting structure, and from the starting structure too where the guess goes far. A few collinear magnetic orders are tried wherever a moment survives, and the relaxation keeps the starting symmetry unless such an order lowers it. All this is at 0 K, for perfectly ordered crystals, without zero-point energy, spin–orbit coupling or a Hubbard U. VASP gives the energies, forces and stresses, and our own optimiser moves the atoms and the cell, with the stress corrected for the finite cutoff.", "caveats": ["Spin–orbit coupling, which is left out, may narrow or close this gap. In our tests on 266 insulators with bismuth, pooled over methods from PBE and r²SCAN to hybrids and G₀W₀, it took 0.45 eV off the gap in the median, and up to 1.7.", "The real crystal has Pb and Bi mixed almost equally on two sites. This is an ordered model of it, with Bi on the one that it seems to prefer."]}, "values": {"volume_Å3_per_atom": 26.07, "density_g_per_cm3": 7.13, "formation_energy_eV_per_atom": -0.51, "band_gap_eV": 0.7, "least_direct_gap_eV": 0.7, "magnetic_order": "none"}, "structure": {"cell": {"a": 4.102, "b": 13.488, "c": 20.735}, "sites": [["Pb", "4c", 0, 0.178, 0.25], ["Bi", "8f", 0, 0.0846, 0.6338], ["Pb", "8f", 0, 0.3575, 0.5458], ["S", "4a", 0, 0, 0], ["S", "4c", 0, 0.8256, 0.25], ["S", "8f", 0, 0.275, 0.1024], ["S", "8f", 0, 0.4505, 0.6653]], "relaxed_in": "rev-vdW-DF2", "starting_structure": "a guess, made by exchanging Pb and Bi on two sites of an entry of the Crystallography Open Database", "before_relaxation": {"space_group": "Cmcm", "cell": {"a": 4.09, "b": 13.58, "c": 20.51}, "sites": [["Pb", "4c", 0, 0.1632, 0.25], ["Bi", "8f", 0, 0.082, 0.6428], ["Pb", "8f", 0, 0.3622, 0.5441], ["S", "4a", 0, 0, 0], ["S", "4c", 0, 0.81, 0.25], ["S", "8f", 0, 0.275, 0.087], ["S", "8f", 0, 0.457, 0.673]]}}, "notes_on_the_results": {"notes": ["Relaxed Pb₃Bi₂S₆: space group Cmcm, 22 atoms in the primitive cell, 26.07 Å³ per atom, 7.13 g/cm³", "Neighbours: Pb1 has 8 S (2 at 2.86, 4 at 3.21 and 2 at 3.33 Å, the nearest two 92° apart). Bi has 6 S at 2.70 to 3.00 Å [BiS₆ octahedron, uneven bonds, angles 85 to 95°]. Pb2 has 6 S at 2.78 to 3.27 Å. S1 has 4 Pb at 2.97 Å and 2 Bi at 3.00 Å. S2 has 2 Bi at 2.70 Å and 2 Pb at 2.86 Å. S3 has 2 Bi at 2.87 Å and 4 Pb (2 at 2.96, 1 at 3.27 and 1 at 3.33 Å). S4 has 3 Pb (1 at 2.78 and 2 at 3.21 Å) and 2 Bi at 2.81 Å.", "DFT ends in this structure both from the starting structure and from a learned potential's guess.", "Formation energy: −0.510 eV per atom, from fcc Pb (space group Fm-3m), rhombohedral Bi (space group R-3m) and orthorhombic S₈ (space group Fddd).", "Magnetism: no moments survive from a start with parallel spins.", "Band gap (rev-vdW-DF2): 0.70 eV, direct, at the zone-boundary point k = (0, 1, 0). Spin–orbit coupling, which is left out, may narrow or close this gap. In our tests on 266 insulators with bismuth, pooled over methods from PBE and r²SCAN to hybrids and G₀W₀, it took 0.45 eV off the gap in the median, and up to 1.7. Here k is in the reciprocal axes of the conventional cell."]}, "run_times": {"this_calculation": ["The learned potential PET-MAD, first guess at the structure, which DFT may not use (22 atoms): 9 s on 4 vCPUs (Intel Xeon).", "VASP, rev-vdW-DF2 single point, 2 runs (22 atoms, 12 k-points, spin-polarised, light settings): 2.5 to 6.0 min each on 32 vCPUs (AMD EPYC).", "The learned potential PET-OMat, finite-difference Hessian to precondition DFT's relaxation, 4 runs (22 atoms): 12 to 14 s each on 4 vCPUs (AMD EPYC), summing to 52 s.", "VASP, rev-vdW-DF2 relaxation, 4 runs (22 atoms): from 5.2 min (40 k-points, 3 steps) to 71 min (12 k-points, 6 steps) on 32 vCPUs (AMD EPYC), summing to 95 min.", "VASP, rev-vdW-DF2 single point with band energies (22 atoms, 40 k-points, bands at 75 k-points): 7.3 min on 32 vCPUs (AMD EPYC).", "Together these used 59 vCPU-hours."]}}